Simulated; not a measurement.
{"material": "amorphous SiO₂/largely crystalline HfO₂ with an oxide layer of 75% Tb and 25% Mg", "family": "dipole layers between amorphous silica and largely crystalline hafnia", "design": {"dopant": "Tb", "codopant": "Mg", "share": 25}, "added_cations_1e14_per_cm2": {"Mg": 1.81, "Tb": 5.44}, "method": "Learned potentials made this structure. NEP89 quenched the two films, and PET-MAD relaxed them, and then, with every mass set to 25 u, melted the middle of the stack at 5000 K, held it at 3200 K for 4.5 ps, cooled it to 1400 K in 9 ps and then to 100 K, and relaxed it. r²SCAN in our DFT code at 500 eV (PAW, Γ point, dipole correction) then relaxed it for up to 12 steps, towards 0.12 eV/Å. Atoms tagged 0 stayed where the potentials put them, and those tagged 2 moved as one body. The undoped stacks' and crystalline oxides' values were calculated beforehand in our DFT code, with the same PAW files. A threshold shift is the vacuum step of a blank, which is the same stack with a layer of HfO₂, less this stack's. The learned potential is poor for open 4f shells, so it melted Y in place of Tb, and only the DFT relaxation tells the two apart. There Tb is trivalent, with its 4f electrons held in the core, so their levels are left out of the gap.", "check_against_measurements": "This method missed its check: for six elements, differences between mean shifts were 0.32 V off, where 0.25 was allowed and predicting no change gives 0.44. That supports a large change's direction, and not its size. The other quantities are unchecked. No measured shift was compared for Tb.", "limits": "There is no silicon channel, gate metal or fixed charge, and the layer was put at the interface by hand. The potentials have no explicit long-range electrostatics. PET-MAD's energies favour large dipoles more than r²SCAN's do, so it probably exaggerates differences between layers. The slab's free faces can set its gap. The melt's height is fixed by an assumed volume for each oxide, which the added thickness mostly repeats.", "note": "This is one small glass. Its step scatters from glass to glass by 0.6 to 1.2 V, depending on the layer, so only the mean of many is a prediction. A state's shares are as our DFT code divides it among the atoms, and another division would give other shares.", "caution": "Some of these results are doubtful; see the notes after them.", "zero_of_the_shifts": "The blank only adds HfO₂ to HfO₂, which should shift nothing, yet its vacuum step lies 0.26 ± 0.05 V from that of the stack with no layer, for an unknown cause. So the zero of these shifts is unsure by about that much, and those from the blank were mostly more negative than the measured ones.", "threshold_shift_of_all_cells_V": {"mean": -0.389, "standard_error": 0.071, "cells": 128, "mean_from_the_stack_with_no_layer": -0.124}, "r2SCAN": {"vacuum_step_hafnia_less_silica_eV": -0.544, "slab_gap_eV": 3.847, "highest_filled_state_shares": {"Si": 0.02, "O": 0.95, "Hf": 0.01, "Tb": 0.01, "Mg": 0.0}, "lowest_empty_state_shares": {"Si": 0.07, "O": 0.49, "Hf": 0.12, "Tb": 0.31, "Mg": 0.01}, "threshold_shift_V": -0.875, "largest_force_left_eV_per_angstrom": 0.044, "dopants": {"Mg": {"effective_coordination_number": 4.26, "oxygen_bond_angstrom": 2.026, "share_of_its_oxygens_on_Si": 0.33, "share_of_its_oxygens_on_Hf": 0.78}, "Tb": {"effective_coordination_number": 4.88, "oxygen_bond_angstrom": 2.25, "share_of_its_oxygens_on_Si": 0.52, "share_of_its_oxygens_on_Hf": 0.52}}, "Si_O_Si_bridges": 40, "oxygens_on_one_Si": 16, "O_O_bonds": 0}, "structure_from_the_learned_potentials": {"cell_angstrom": [10.5, 10.5, 29.0], "elements": "Si O O Si Si Si Si O O Si Si O Si O O O O O O Si O O Si O O O O Si O Si O Si O O O O O O Si O O O Si O Si O Si Si O Si O Si Si O O Si O O O O O O O Si O Si O O O O O O O O O Hf Hf Hf O O O Hf O Hf O Hf O Hf Hf Hf O O O Hf O O Hf Hf O O Hf Hf O O O Hf O O Hf O O Hf O O O O O Hf Hf O O Hf O O Hf O O Hf Hf O O O O O O O O O O O Hf O O O Tb O Tb Tb O O O Mg Mg O O O Tb Tb Tb O O O O", "tags": "0001100000110101011101100110010111110111010011111000110111100100101010101212122222122221221121121121212111221112112121221122122221112112112111221111111111111111111", "positions_angstrom": [[0.76, 0.581, 5.956], [4.452, 4.374, 8.122], [8.65, 3.185, 6.845], [6.466, 3.01, 12.102], [9.876, 4.009, 10.545], [4.683, 7.5, 6.655], [5.706, 1.906, 6.048], [0.191, 9.733, 6.663], [2.17, 0.05, 5.303], [8.631, 1.666, 6.256], [6.239, 8.668, 10.022], [4.755, 8.149, 10.471], [9.533, 9.768, 7.805], [6.725, 7.007, 18.165], [4.379, 6.017, 6.043], [0.901, 4.538, 10.76], [1.183, 1.844, 6.881], [1.999, 2.318, 11.344], [8.785, 4.685, 11.468], [0.512, 1.63, 11.619], [5.341, 3.475, 5.784], [5.727, 10.04, 9.189], [8.359, 5.131, 13.002], [3.704, 10.429, 7.558], [3.813, 7.754, 8.011], [2.413, 9.264, 9.71], [1.475, 6.07, 12.789], [9.352, 4.511, 7.449], [2.787, 3.875, 6.145], [4.408, 6.581, 16.257], [4.206, 8.718, 5.665], [9.019, 7.431, 16.362], [10.284, 9.813, 9.237], [8.648, 10.356, 13.736], [2.202, 8.882, 19.583], [7.723, 1.97, 12.298], [7.197, 1.58, 5.506], [7.136, 9.157, 11.22], [4.732, 3.476, 9.569], [7.979, 6.671, 13.089], [8.646, 0.603, 7.498], [6.106, 3.429, 10.5], [1.56, 3.396, 7.092], [2.054, 3.38, 8.638], [3.416, 7.941, 9.583], [3.18, 6.688, 15.173], [1.83, 7.222, 11.798], [2.121, 3.62, 10.271], [2.621, 6.791, 10.394], [7.62, 7.162, 7.804], [9.89, 1.242, 5.263], [4.726, 0.668, 8.589], [8.735, 1.47, 13.498], [6.853, 4.266, 13.101], [8.622, 8.436, 7.801], [0.884, 9.389, 10.323], [6.949, 7.346, 9.292], [4.235, 1.808, 9.66], [0.928, 0.093, 11.409], [9.582, 4.357, 9.045], [0.354, 4.46, 6.814], [0.546, 8.051, 11.155], [4.675, 0.869, 5.329], [4.265, 4.461, 6.498], [10.318, 1.776, 13.061], [3.661, 10.243, 5.933], [3.616, 4.15, 10.537], [8.454, 5.859, 7.22], [5.392, 5.307, 16.038], [5.608, 1.663, 7.665], [10.007, 2.367, 10.587], [6.298, 7.531, 6.917], [2.27, 5.184, 19.979], [6.403, 1.661, 23.735], [8.429, 6.022, 15.946], [4.965, 1.66, 22.209], [6.003, 1.76, 17.913], [10.22, 5.155, 22.205], [6.077, 10.408, 21.922], [8.848, 5.154, 23.673], [3.551, 6.915, 21.73], [10.215, 1.659, 22.206], [3.033, 0.071, 14.404], [4.962, 8.661, 22.215], [3.549, 10.413, 21.727], [7.55, 10.408, 23.307], [8.809, 3.399, 21.722], [3.144, 7.033, 19.595], [7.553, 6.907, 23.307], [7.554, 3.404, 23.305], [4.985, 8.137, 16.036], [9.409, 7.251, 17.985], [3.592, 8.665, 23.687], [0.801, 5.057, 18.484], [9.937, 5.186, 20.013], [8.803, 6.909, 21.722], [3.661, 10.261, 19.581], [8.649, 10.498, 19.584], [1.151, 8.66, 23.734], [0.535, 4.909, 16.465], [2.3, 6.909, 23.312], [8.511, 3.435, 19.599], [6.086, 3.408, 21.914], [5.202, 1.928, 16.079], [9.524, 4.531, 13.947], [3.506, 3.559, 19.668], [0.836, 3.407, 21.914], [6.409, 5.156, 23.735], [0.671, 1.629, 18.262], [4.673, 8.535, 20.053], [3.049, 3.447, 14.878], [2.302, 3.407, 23.308], [1.93, 3.282, 18.411], [0.614, 1.467, 16.288], [0.829, 6.909, 21.921], [9.792, 8.632, 20.156], [0.827, 10.41, 21.921], [8.309, 7.084, 19.645], [2.298, 10.41, 23.311], [8.844, 8.659, 23.677], [7.362, 8.951, 19.458], [6.423, 8.941, 17.59], [3.593, 1.66, 23.683], [3.558, 3.406, 21.726], [5.958, 5.132, 18.274], [6.078, 6.91, 21.924], [1.156, 5.157, 23.734], [10.214, 8.66, 22.207], [4.969, 5.157, 22.21], [5.182, 9.394, 13.357], [7.431, 5.158, 19.735], [7.552, 0.271, 17.51], [8.8, 10.41, 21.72], [4.804, 5.176, 20.047], [2.492, 0.772, 18.212], [6.404, 8.658, 23.737], [10.04, 1.647, 20.076], [10.11, 10.312, 18.159], [1.151, 1.663, 23.736], [7.416, 1.708, 19.647], [3.67, 8.671, 14.352], [1.559, 6.871, 18.28], [3.597, 5.158, 23.679], [8.843, 1.654, 23.68], [2.924, 1.623, 16.014], [8.504, 2.026, 14.994], [9.031, 3.974, 16.057], [1.559, 5.032, 14.613], [5.034, 10.371, 18.028], [2.738, 8.331, 12.638], [10.242, 8.351, 15.822], [0.514, 8.501, 18.56], [5.038, 3.603, 14.984], [5.152, 2.289, 12.752], [4.74, 3.445, 18.127], [7.787, 8.585, 16.086], [7.35, 8.667, 13.255], [9.338, 10.445, 15.989], [3.951, 0.593, 12.439], [9.842, 3.314, 18.109], [4.524, 1.676, 20.039], [4.143, 6.436, 17.858], [7.263, 3.543, 17.712]]}, "structure_after_r2SCAN": {"cell_angstrom": [10.5, 10.5, 29.0], "elements": "Si O O Si Si Si Si O O Si Si O Si O O O O O O Si O O Si O O O O Si O Si O Si O O O O O O Si O O O Si O Si O Si Si O Si O Si Si O O Si O O O O O O O Si O Si O O O O O O O O O Hf Hf Hf O O O Hf O Hf O Hf O Hf Hf Hf O O O Hf O O Hf Hf O O Hf Hf O O O Hf O O Hf O O Hf O O O O O Hf Hf O O Hf O O Hf O O Hf Hf O O O O O O O O O O O Hf O O O Tb O Tb Tb O O O Mg Mg O O O Tb Tb Tb O O O O", "tags": "0001100000110101011101100110010111110111010011111000110111100100101010101212122222122221221121121121212111221112112121221122122221112112112111221111111111111111111", "positions_angstrom": [[0.76, 0.581, 5.956], [4.452, 4.374, 8.122], [8.65, 3.185, 6.845], [6.342, 3.261, 12.09], [9.826, 3.971, 10.532], [4.683, 7.5, 6.655], [5.706, 1.906, 6.048], [0.191, 9.733, 6.663], [2.17, 0.05, 5.303], [8.631, 1.666, 6.256], [6.181, 8.648, 10.008], [4.713, 8.082, 10.448], [9.533, 9.768, 7.805], [6.12, 7.129, 17.978], [4.379, 6.017, 6.043], [0.851, 4.458, 10.775], [1.183, 1.844, 6.881], [1.909, 2.235, 11.332], [8.75, 4.723, 11.396], [0.374, 1.579, 11.601], [5.341, 3.475, 5.784], [5.69, 10.001, 9.145], [8.303, 5.325, 12.859], [3.704, 10.429, 7.558], [3.813, 7.754, 8.011], [2.372, 9.268, 9.701], [1.197, 6.067, 12.632], [9.352, 4.511, 7.449], [2.787, 3.875, 6.145], [3.839, 6.712, 16.092], [4.206, 8.718, 5.665], [8.45, 7.567, 16.193], [10.279, 9.917, 9.21], [8.339, 10.473, 13.599], [1.578, 9.037, 19.422], [7.511, 2.122, 12.166], [7.197, 1.58, 5.506], [7.034, 9.191, 11.206], [4.666, 3.504, 9.561], [8.028, 6.877, 12.862], [8.646, 0.603, 7.498], [6.022, 3.576, 10.474], [1.56, 3.396, 7.092], [2.054, 3.38, 8.638], [3.365, 7.933, 9.571], [2.638, 6.869, 15.011], [1.644, 7.177, 11.645], [2.061, 3.561, 10.271], [2.527, 6.752, 10.293], [7.62, 7.162, 7.804], [9.89, 1.242, 5.263], [4.726, 0.668, 8.589], [8.484, 1.572, 13.362], [6.81, 4.535, 12.989], [8.622, 8.436, 7.801], [0.836, 9.398, 10.292], [6.94, 7.347, 9.286], [4.237, 1.815, 9.668], [0.791, 0.04, 11.447], [9.582, 4.357, 9.045], [0.354, 4.46, 6.814], [0.399, 8.004, 10.947], [4.675, 0.869, 5.329], [4.265, 4.461, 6.498], [10.1, 1.82, 12.993], [3.661, 10.243, 5.933], [3.537, 4.109, 10.56], [8.454, 5.859, 7.22], [4.795, 5.419, 15.858], [5.608, 1.663, 7.665], [9.932, 2.327, 10.52], [6.298, 7.531, 6.917], [1.638, 5.336, 19.833], [5.705, 1.817, 23.577], [7.872, 6.188, 15.664], [4.267, 1.816, 22.052], [5.4, 1.898, 17.771], [9.522, 5.311, 22.047], [5.379, 10.565, 21.765], [8.15, 5.31, 23.516], [2.853, 7.071, 21.572], [9.517, 1.815, 22.048], [2.623, 0.194, 14.268], [4.265, 8.817, 22.057], [2.851, 10.569, 21.569], [6.852, 10.564, 23.149], [8.111, 3.556, 21.564], [2.519, 7.179, 19.436], [6.855, 7.064, 23.15], [6.856, 3.561, 23.147], [4.483, 8.244, 15.88], [8.786, 7.355, 17.814], [2.894, 8.821, 23.529], [0.177, 5.215, 18.373], [9.255, 5.362, 19.856], [8.105, 7.066, 21.565], [3.04, 10.402, 19.434], [8.009, 10.636, 19.435], [0.453, 8.816, 23.576], [-0.014, 5.063, 16.372], [1.602, 7.066, 23.154], [7.863, 3.577, 19.44], [5.388, 3.564, 21.756], [4.677, 2.012, 15.908], [9.379, 4.683, 13.879], [2.88, 3.702, 19.509], [0.139, 3.563, 21.756], [5.711, 5.312, 23.577], [0.052, 1.787, 18.14], [4.041, 8.671, 19.885], [2.535, 3.453, 14.688], [1.604, 3.563, 23.151], [1.301, 3.425, 18.289], [0.057, 1.601, 16.178], [0.132, 7.065, 21.763], [9.135, 8.769, 19.992], [0.13, 10.567, 21.763], [7.671, 7.2, 19.48], [1.6, 10.567, 23.153], [8.146, 8.816, 23.52], [6.729, 9.084, 19.285], [5.828, 9.087, 17.43], [2.895, 1.816, 23.526], [2.86, 3.562, 21.568], [5.325, 5.264, 18.114], [5.38, 7.066, 21.766], [0.459, 5.313, 23.577], [9.516, 8.816, 22.049], [4.271, 5.313, 22.053], [4.857, 9.62, 13.266], [6.765, 5.289, 19.585], [6.956, 0.409, 17.359], [8.102, 10.566, 21.563], [4.15, 5.324, 19.872], [1.868, 0.926, 18.108], [5.706, 8.815, 23.58], [9.37, 1.808, 19.924], [9.511, 10.461, 18.047], [0.453, 1.819, 23.578], [6.764, 1.85, 19.488], [3.298, 8.821, 14.17], [0.938, 7.027, 18.143], [2.899, 5.314, 23.522], [8.145, 1.81, 23.522], [2.366, 1.691, 15.929], [8.132, 2.17, 14.811], [8.511, 4.134, 15.9], [1.092, 5.121, 14.515], [4.411, 10.506, 17.852], [2.518, 8.304, 12.468], [9.668, 8.505, 15.682], [-0.112, 8.643, 18.426], [4.503, 3.671, 14.826], [5.005, 2.7, 12.864], [4.105, 3.562, 17.945], [7.218, 8.725, 15.927], [7.078, 8.731, 13.254], [8.78, 10.595, 15.894], [3.773, 0.969, 12.533], [9.226, 3.466, 17.968], [3.878, 1.827, 19.889], [3.527, 6.568, 17.681], [6.649, 3.684, 17.553]]}, "notes_on_the_results": {"known_limit": "Where our DFT code holds a lanthanide's 4f shell in the core, it uses pslibrary's PAW files with an added f projector. That projector was set by agreement with VASP, so a repeat in VASP isn't wholly independent. "}, "run_times": ["melt and quench of 2 cells with the learned potential PET-MAD, 64 runs (163 atoms): 2,876 to 5,284 s each on 4 vCPUs (AMD EPYC, Intel Xeon).", "r²SCAN relaxation in our DFT code, 128 runs (163 atoms): 132 to 1,214 s each on 16 vCPUs (AMD EPYC, Intel Xeon).", "HSE06 single point in our DFT code, 4 runs (163 atoms): 536 to 1,090 s each on 16 vCPUs (AMD EPYC, Intel Xeon)."]}